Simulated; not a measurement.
{"formula": "Ba3Zn2Ga3", "space_group": "C2/m", "property": "orbital make-up of the electronic states", "method": {"name": "r²SCAN, with Löwdin's projections of the states", "program": "our DFT code", "known_error": "In our tests on 61 crystals, our DFT code and VASP agreed within 0.05 eV on a centre and 1 point on a share nine times in ten, but another choice of orbitals often changes a share by 10 to 60% of itself, and typically moves a centre by 0.1 eV, or by 0.3 for an early metal's d and 0.7 for a metal's p."}, "notes": ["Our DFT code projects the states on free atoms' orbitals, made orthogonal by Löwdin's method, and our own script averages over energy, so counts and shares are approximate.", "A shell's centre is the mean energy of the middle 80% of its filled states, over all its element's atoms, and its marks are the means around their 10% and 90% points. Its count includes its share of the bonds, so a formally empty shell has one too.", "In our tests against measurement (in arXiv:1505.05245 and arXiv:2007.11150), r²SCAN put the d states of Zn and Cd 1.6 to 3.2 eV too high.", "Energies are from the Fermi level, and states are counted down to −17 eV. A shell may have gaps between its marks, so its centre is a mean and needn't be a level. Weight in a distant band can pull a mark far out, and the centre too.", "Densities of states are of both spins, and are converged to about 5%, except beside narrow peaks and in dips. Those at the Fermi level are averaged over about 0.1 eV, so beside a steep edge they take in its tail.", "The rest of the states lies in shells that aren't named, such as most elements' outer s, or in no orbital, as between the atoms. Most metals' empty p shells aren't projected on, so their neighbours' counts and shares take in part of that weight.", "The empty d shell of Ba is projected on for the shares, and not for the counts.", "The d shell of Ba is wide enough to take in part of the neighbours' states, so its weight at the Fermi level can be too high.", "These states are calculated without spin–orbit coupling, which would split Ba 5p."], "values": {"filled_shells": {"Ba 5p": {"electrons_per_atom": 6.0, "centre_eV": -14.04, "lower_mark_eV": -14.3, "upper_mark_eV": -13.8}, "Zn 3d": {"electrons_per_atom": 10.0, "centre_eV": -7.57, "lower_mark_eV": -8.1, "upper_mark_eV": -7.2}, "Ga 4s": {"electrons_per_atom": 1.7, "centre_eV": -5.72, "lower_mark_eV": -8.1, "upper_mark_eV": -2.8}, "Ga 4p": {"electrons_per_atom": 3.0, "centre_eV": -1.48, "lower_mark_eV": -5.7, "upper_mark_eV": -0.3}}, "states_at_the_fermi_level_per_eV_per_atom": 0.52, "mean_states_per_eV_per_atom_in_ranges_from_the_fermi_level": {"−1.5 to 0 eV": 0.64, "−0.3 to 0 eV": 0.5, "0 to 0.3 eV": 0.54, "0 to 1.5 eV": 0.63}, "shares_at_the_fermi_level_percent": {"Ga 4p": 46, "Ba 5d": 39, "Ga 4s": 2, "Zn 3d": 1, "the rest": 12}, "states_at_the_fermi_level_per_eV_per_atom_of_its_element": {"Ba 5d": 0.55, "Zn 3d": 0.011, "Ga 4s": 0.029, "Ga 4p": 0.64}}, "structure": {"cell": {"a": 18.792, "b": 4.267, "c": 6.017, "beta": 97.12}, "sites": [["Ba", "2a", 0, 0, 0], ["Ba", "4i", 0.1462, 0, 0.5482], ["Zn", "4i", 0.2243, 0, 0.0771], ["Ga", "2d", 0, 0.5, 0.5], ["Ga", "4i", 0.3501, 0, 0.9353]], "relaxed_in": "r²SCAN", "starting_structure": "a calculated one from the Alexandria database"}, "ground_state": {"method": "r²SCAN", "program": "our DFT code", "energy_above_hull_meV_per_atom": 83, "magnetic_order": "none"}, "notes_on_the_results": {"notes": ["Within 1.5 eV of the Fermi level the density of states, per eV and atom and averaged over about 0.1 eV, is highest (0.85) at +1.00 eV. Within 1.5 eV of the Fermi level it is lowest (0.48) at −0.15 eV."]}, "run_times": {"this_property": ["Our DFT code, r²SCAN single point with density of states, 2 runs (8 atoms, 486 k-points, 2,816-point k-mesh for the density of states): 38 to 86 s each on 16 vCPUs.", "Of these, the runs added for the analysis of the shells (methods run: r²SCAN) used 23 vCPU-minutes.", "Of these, the runs added for the analysis of the Fermi level (methods run: r²SCAN) used 10 vCPU-minutes.", "A calculation may also rest on runs that weren't added for it."]}}